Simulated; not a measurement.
{"formula": "InAsF6", "space_group": "R-3", "property": "band gap under pressure", "method": {"name": "r²SCAN, from cells of slightly less and more volume with the shape and atoms relaxed, at 0 K", "program": "dft", "known_error": "In our tests of r²SCAN on nine mostly stiff crystals without moments, the gap's dE/d ln V was on average 1.0 eV from the measured one and its dE/dP 7 meV per GPa, though a soft crystal's error per GPa can be many times that."}, "notes": ["The remaining notes are on the crystal's structure and ground state.", "The gap of a halide in r²SCAN is typically 25 to 35% too narrow, by our tests."], "structure": {"cell": {"a": 7.447, "c": 7.561}, "sites": [["In", "3a", 0, 0, 0], ["As", "3b", 0, 0, 0.5], ["F", "18f", 0.0593, 0.2128, 0.6344]], "relaxed_in": "r²SCAN", "starting_structure": "a calculated one from the Materials Project"}, "values": {"gap_slope_with_pressure_meV_per_GPa": -212, "gap_slope_with_log_volume_eV": 4.1, "least_direct_gap_slope_with_log_volume_eV": 3.85, "hydrostatic_bulk_modulus_GPa": 19.3}, "ground_state": {"method": "r²SCAN", "program": "dft", "energy_above_hull_meV_per_atom": 279, "band_gap_eV": 4.02, "magnetic_order": "none"}, "notes_on_the_results": {"notes": ["With 2% less and more volume (steps of 0.02 in ln V), and the shape and atoms relaxed, the pressure changes by +0.41 and −0.36 GPa, which is a bulk modulus of 19.3 GPa. Each 1% of volume changes a by 0.34% and c by 0.32%.", "The r²SCAN gap changes by −83 meV when squeezed and by +81 meV when stretched, so dE/d ln V is 4.10 eV and dE/dP is −212.2 meV per GPa.", "The least direct gap changes by −78 meV when squeezed and by +77 meV when stretched, so its dE/d ln V is 3.85 eV and its dE/dP is −199.5 meV per GPa."]}, "run_times": {"this_property": ["r²SCAN relaxation in a fixed cell, 5 runs (8 atoms, 320 k-points): from 5 s (1 step) to 10 s (4 steps) on 16 vCPUs (AMD EPYC), summing to 36 s.", "r²SCAN single point with band energies, 3 runs (8 atoms, 81 k-points, bands at 35 k-points): 6 to 7 s each on 4 vCPUs (AMD EPYC), summing to 19 s.", "Together these used 11 vCPU-minutes."]}}